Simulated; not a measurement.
{"formula": "AgGa3As2Se2", "space_group": "P-4m2", "property": "quasiparticle band gap", "method": {"name": "G₀W₀ from r²SCAN with the DFT code's correction for the incomplete basis, without phonons or spin–orbit coupling, but for the values that name the coupling", "program": "The DFT code, with the basis correction from", "known_error": "In our tests on 29 compounds of Ag, G₀W₀ from r²SCAN with the basis correction and the self-energy's diagonal alone missed 16 measured band gaps by 0.2 eV on average (by 7% in the median) and by 0.4 at worst, and was too wide in 4 and too narrow in 12. It lay from 0.27 eV below to 0.70 eV above the 13 measured optical gaps, which excitons can lower, and differed from them by 9% in the median. Spin–orbit coupling was included in those tests."}, "notes": ["For the gap with spin–orbit coupling, each band edge is moved as the coupling moves it in r²SCAN."], "values": {"band_gap_eV": 1.07, "gap_type": "direct", "valence_top_at": "Γ", "conduction_bottom_at": "Γ", "least_direct_gap_eV": 1.07, "numerical_error_eV": 0.26, "quasiparticle_weight_at_valence_top": 0.73, "quasiparticle_weight_at_conduction_bottom": 0.75, "gap_between_the_same_states_in_r²SCAN_eV": 0.45, "gap_between_the_same_states_with_bare_exchange_eV": 6.3, "band_gap_with_spin_orbit_eV": 1.01, "least_direct_gap_with_spin_orbit_eV": 1.01}, "structure": {"cell": {"a": 3.992, "c": 11.979}, "sites": [["Ag", "1a", 0, 0, 0], ["Ga", "1d", 0, 0, 0.5], ["Ga", "2f", 0.5, 0.5, 0.2637], ["As", "2g", 0, 0.5, 0.3815], ["Se", "2g", 0, 0.5, 0.855]], "relaxed_in": "r²SCAN", "starting_structure": "a calculated one, made by putting other elements into a structure from the Materials Project or the Crystallography Open Database and relaxing it with the learned potential PET-OMat"}, "ground_state": {"method": "r²SCAN", "program": "dft", "energy_above_hull_meV_per_atom": 16, "band_gap_eV": 0.45, "magnetic_order": "none"}, "notes_on_the_results": {"notes": ["On 72 k-points, with the screening and the empty bands cut off at 100 eV, G₀W₀'s gap is an unconverged 0.91 eV between the final edge states. Extrapolating the mesh, from 36 and 72 points, changes that by +0.06 eV. The DFT code's own correction for the incomplete basis, taken from two further runs on that finer mesh, one without it and one with it and with the program's own choice of bands and screening cutoff, changes it by +0.09 eV. The numerical error is about ±0.26 eV, mostly from the basis. The basis's share of that error isn't measured for this crystal, but is taken as 40% of the correction, and at least 0.25 eV.", "The compact d levels of Ag converge very slowly with the basis in GW, so where they form a band edge, the gap rests on the DFT code's correction for that basis, and may be off by a few tenths of an eV.", "As is usual, this G₀W₀ takes only the self-energy's diagonal, and linearises the quasiparticle equation. The weights Z are from the runs without the basis correction.", "The DFT code gives the quasiparticle levels and their correction for the basis, and our own scripts extrapolate them in k-points and interpolate them onto a denser mesh of k-points."]}, "run_times": {"this_property": ["G₀W₀@r²SCAN quasiparticle energies with their ground state (8 atoms, 36 k-points, 493 bands, 100 eV screening cutoff): 40 s on 4 vCPUs (AMD EPYC).", "G₀W₀@r²SCAN quasiparticle energies with their ground state (8 atoms, 72 k-points, 493 bands, 100 eV screening cutoff): 43 s on 16 vCPUs (AMD EPYC).", "r²SCAN single point with band energies (8 atoms, 128 k-points, bands at 14 k-points): 11 s on 4 vCPUs (AMD EPYC).", "G₀W₀@r²SCAN quasiparticle energies without the basis correction, with their ground state (8 atoms, 72 k-points, 493 bands, 100 eV screening cutoff): 6.7 min on 4 vCPUs (Intel Xeon).", "G₀W₀@r²SCAN quasiparticle energies with the basis correction, with their ground state (8 atoms, 72 k-points, 318 bands, 100 eV screening cutoff): 5.8 min on 4 vCPUs (Intel Xeon).", "r²SCAN+SOC single point with band energies (8 atoms, 100 k-points, with a search for the band edges over many further k-points): 14 s on 16 vCPUs (AMD EPYC).", "Together these used 68 vCPU-minutes."]}}